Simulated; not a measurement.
{"formula": "HoVO3", "space_group": "Pnma", "property": "electronic permittivity and Born charges", "method": {"name": "HSE06 perturbation theory, with the ions held, on the structure from r²SCAN+U (U = 1 eV on V), in its magnetic order", "program": "our DFT code", "known_error": "In our tests of HSE06 on 15 magnetic insulators, beside four in which it gave no value or didn't finish, the electronic permittivity was typically 6% from the measured one, and no crystal's mean error was much over 10%, except in two compounds of Eu, whose values were 20 and 51% too high, but no tested crystal had 4f in the core."}, "notes": ["The indices and the reflectance, at normal incidence, hold well below the gap and above the vibrations, and the polarisability is by Clausius and Mossotti's relation. A single permittivity is a mean over directions, and the single index and the reflectance follow from the mean electronic permittivity. The principal indices are listed lowest first, and the birefringence is their spread.", "Tensors have x along a and y in the plane of a and b, and a Born tensor is that of the atom at its site's listed position, with a row for each direction of the field. An element's sites are numbered in the structure's order.", "The structure's stability wasn't tested in HSE06.", "The remaining notes are on the crystal's structure and ground state.", "Ho is calculated as trivalent, with its 4f electrons held in the core, so their moment and levels are left out. Its PAW file is pslibrary's, regenerated with an added f projector that was set by agreement with VASP.", "In our tests on oxides, the gap in r²SCAN with a U missed measured ones by 0.5 eV on average, and was about as often too wide as too narrow.", "r²SCAN+U can choose the wrong magnetic order, or give one to a crystal that really has none."], "caution": "Some of these results are doubtful; see the notes after them.", "values": {"electronic_permittivity": 4.67, "refractive_index": 2.16, "principal_refractive_indices": [2.135, 2.15, 2.2], "birefringence": 0.065, "reflectance_below_the_gap": 0.135, "electronic_polarisability_Å3_per_formula_unit": 7.28, "electronic_permittivity_tensor": [[4.84, 0, 0], [0, 4.62, 0], [0, 0, 4.56]], "born_charges_e": [{"site": "Ho", "mean": 3.94, "tensor": [[4.1, 0, 0.26], [0, 3.71, 0], [0.08, 0, 4.0]]}, {"site": "V", "mean": 3.6, "tensor": [[3.87, 0.14, 0.33], [0.06, 3.75, -0.37], [0.58, 0.04, 3.2]]}, {"site": "O1", "mean": -2.54, "tensor": [[-1.99, 0, -0.29], [0, -3.4, 0], [-0.23, 0, -2.23]]}, {"site": "O2", "mean": -2.5, "tensor": [[-2.99, 0.27, 0.54], [0.26, -2.03, -0.02], [0.65, -0.13, -2.48]]}]}, "structure": {"cell": {"a": 5.597, "b": 7.519, "c": 5.264}, "sites": [["Ho", "4c", 0.0725, 0.25, 0.4758], ["V", "4a", 0, 0, 0], ["O", "4c", 0.4598, 0.25, 0.6176], ["O", "8d", 0.2008, 0.5595, 0.6844]], "relaxed_in": "r²SCAN+U (U = 1 eV on V)", "starting_structure": "a measured one from the Crystallography Open Database"}, "ground_state": {"method": "r²SCAN+U", "program": "our DFT code", "energy_above_hull_meV_per_atom": 0, "magnetic_order_without_4f_moments": "antiferromagnetic"}, "notes_on_the_results": {"notes": ["Where the gap without exact exchange is narrow or closed, as it is here, HSE06's electronic permittivity can be far off."]}, "run_times": {"this_property": ["Our DFT code, HSE06 single point (20 atoms, 36 k-points, spin-polarised): 4.3 min on 16 vCPUs (AMD EPYC).", "Our DFT code, HSE06 DFPT permittivity and Born charges with their ground state (20 atoms, 36 k-points, spin-polarised): 18 min on 32 vCPUs (AMD EPYC).", "Together these used 11 vCPU-hours."]}}